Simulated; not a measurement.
{"material": "amorphous Si₆₀Al₄₀ oxynitride with 36% N", "family": "silicate glasses and oxynitrides", "design": {"base": "Si", "second": "Al", "second_percent": 40, "third": null, "third_percent": 0, "fourth": null, "fourth_percent": 0, "nitrogen": 36}, "nominal_atomic_percent": {"Al": 15.84, "N": 21.74, "O": 38.66, "Si": 23.76}, "method": "One cell of this glass, which learned potentials quenched from the melt and DFT then relaxed. One cell's values scatter about the glass's. Springs kept the hot anions from pairing. So fast a quench leaves more disorder than a real glass has, and the composition may really crystallise or unmix. VASP then calculated the cells in r²SCAN+rVV10 at one k-point, without spin. A cell counts as relaxed if no force is over 0.15 eV/Å. A learned potential proposes how the ions follow a strain or a field, and directions in which it slides are pinned. That can leave one cell's modulus a fifth too high. The moduli are Voigt's averages, an upper bound. Neighbours are counted within 1.32 times the cation's usual distance to its three nearest anions, and their means are over the cations. The mean bond length averages each kind of bond's median. The formation energy is from the elements' crystals and molecules, whose runs had their own cutoff and k-meshes, with no correction. The electrons' responses are plain r²SCAN's. The spectrum is of independent electrons on a finer mesh, with the empty bands raised by HSE06's shift. Tauc's line is fitted where α is 30,000 to 200,000 per cm, and no gap is given where it ends well below the cells' lowest transitions. The index is at 633 nm, from ε∞ in a finite field, with that spectrum's dispersion.", "check_against_measurements": {"summary": "Against measurements on dense films and bulk glasses of oxides and oxynitrides, this method's mean error, and its root-mean-square error in a change, were: density 1% low and 5% (45 cases); Young's modulus 18% low and 21% (29 cases); index 1% high and 3% (34 cases); dielectric constant κ 3% low and 37% (76 cases); Tauc gap 13% low and 23% (31 cases, and 1 with no value). Over amorphous materials of all sorts, they were 1% high and 2% for 50 bond lengths, and 1% high and 13% for 53 coordination numbers. No formation energy or thermal conductivity was compared.", "properties": {"density": {"bar": "met", "least_change_taken_as_resolved": "12%"}, "Young's modulus": {"bar": "missed, with an error in a change of 21% (23% among films), against a bar of 11% and 64% for predicting no change", "least_change_taken_as_resolved": "26%"}, "refractive index": {"bar": "missed, with an error in a change of 4.1% among films, against a bar of 3.5% and 19% for predicting no change", "least_change_taken_as_resolved": "7%"}, "dielectric constant κ": {"bar": "missed, with an error in a change of 37% (45% among films), against a bar of 15% and 90% for predicting no change", "least_change_taken_as_resolved": "45%"}, "Tauc gap": {"bar": "missed, with an error in a change of 23%, against a bar of 9% and 39% for predicting no change", "least_change_taken_as_resolved": "26%"}, "mean bond length": {"bar": "missed, with an error in a change of 2.7% among films, against a bar of 2% and 22% for predicting no change", "least_change_taken_as_resolved": "4%"}, "mean coordination number": {"bar": "missed, with an error in a change of 13% (15% among films), against a bar of 10% and 69% for predicting no change", "least_change_taken_as_resolved": "17%"}}}, "atoms_in_the_cell": {"Al": 16, "N": 22, "O": 39, "Si": 24}, "density_g_per_cm3": 2.801, "youngs_modulus_gpa": 143.99, "mean_coordination": 4.1, "mean_bond_length_angstrom": 1.736, "formation_energy_ev_per_atom": -2.306, "static_dielectric_constant": 7.14, "refractive_index": 1.734, "tauc_gap_ev": 5.36, "bulk_modulus_gpa": 94.811, "shear_modulus_gpa": 57.74, "electronic_dielectric_constant": 2.948, "hse06_gap_between_levels_at_gamma_ev": 4.984, "failures": [], "structure_from_the_learned_potential": {"cubic_cell_side_angstrom": 10.662, "positions_angstrom": {"Al": [[9.437, 10.619, 6.819], [7.114, 9.48, 1.581], [8.704, 2.425, 5.201], [9.1, 2.431, 8.561], [6.286, 3.506, 7.065], [5.224, 9.292, 3.671], [1.281, 10.464, 0.558], [6.269, 4.26, 4.468], [7.172, 7.428, 10.411], [1.919, 9.698, 3.71], [7.307, 6.338, 2.518], [10.524, 5.982, 6.567], [3.473, 10.111, 6.09], [1.266, 1.332, 7.104], [3.907, 1.24, 0.375], [7.941, 5.223, 8.343]], "N": [[0.782, 8.743, 4.703], [1.657, 4.038, 9.881], [3.313, 6.027, 8.453], [10.651, 7.387, 2.352], [5.543, 6.483, 10.306], [5.333, 9.612, 1.837], [7.973, 1.125, 9.395], [5.07, 9.466, 5.509], [9.416, 3.903, 9.862], [8.604, 5.279, 1.582], [10.35, 7.79, 7.09], [3.111, 1.836, 9.478], [8.223, 6.931, 8.988], [5.007, 7.483, 7.464], [9.398, 2.523, 1.803], [9.152, 9.938, 2.534], [3.12, 3.441, 4.224], [2.541, 8.569, 6.772], [8.972, 7.653, 4.36], [7.069, 5.848, 4.308], [0.596, 5.179, 7.978], [2.954, 3.552, 7.255]], "O": [[1.11, 2.209, 5.669], [0.074, 6.111, 0.026], [5.325, 2.21, 7.698], [6.324, 9.891, 7.875], [7.706, 7.752, 1.422], [1.054, 9.93, 2.241], [8.263, 1.314, 3.917], [1.029, 2.143, 3.104], [8.788, 9.589, 8.18], [1.013, 1.463, 0.357], [7.893, 3.539, 7.888], [8.708, 5.755, 6.564], [7.463, 7.921, 6.521], [3.392, 8.946, 3.161], [7.152, 3.168, 0.415], [0.447, 1.946, 8.552], [8.746, 10.04, 5.43], [3.054, 10.204, 0.597], [0.529, 10.355, 6.921], [3.683, 2.221, 1.797], [0.371, 6.032, 4.904], [7.456, 0.72, 1.391], [2.626, 0.441, 4.552], [3.063, 5.931, 5.828], [7.165, 3.165, 5.512], [3.783, 4.884, 1.554], [0.413, 4.648, 2.267], [10.629, 9.336, 0.193], [9.775, 3.509, 4.359], [3.481, 7.538, 0.965], [6.117, 5.102, 8.108], [5.506, 1.091, 10.447], [9.227, 1.668, 6.807], [5.577, 6.565, 2.302], [7.172, 9.284, 10.293], [6.99, 9.212, 3.592], [3.054, 0.855, 7.104], [5.091, 4.31, 5.823], [5.573, 3.649, 3.037]], "Si": [[8.641, 3.759, 0.779], [2.225, 4.703, 8.361], [10.244, 5.891, 1.565], [3.377, 7.081, 7.028], [8.524, 9.281, 4.068], [5.926, 8.727, 6.782], [10.639, 7.362, 4.096], [3.767, 2.151, 7.959], [6.965, 1.612, 0.028], [8.709, 1.071, 2.421], [2.033, 2.095, 4.372], [7.986, 6.683, 5.353], [8.847, 7.935, 7.813], [7.442, 10.242, 9.007], [4.568, 6.279, 1.1], [3.47, 4.318, 5.724], [1.539, 2.365, 9.812], [3.848, 9.018, 1.511], [10.495, 3.271, 2.941], [0.895, 8.769, 6.411], [4.034, 3.588, 2.582], [10.389, 8.985, 1.755], [0.15, 4.872, 9.633], [5.034, 6.232, 8.704]]}}, "structure_relaxed_by_dft": {"cubic_cell_side_angstrom": 10.651, "positions_angstrom": {"Al": [[9.418, 10.606, 6.811], [7.105, 9.479, 1.59], [8.702, 2.435, 5.206], [9.1, 2.43, 8.551], [6.283, 3.5, 7.062], [5.208, 9.294, 3.66], [1.274, 10.452, 0.544], [6.255, 4.24, 4.467], [7.178, 7.42, 10.417], [1.915, 9.691, 3.698], [7.305, 6.335, 2.533], [10.521, 5.971, 6.555], [3.477, 10.106, 6.093], [1.254, 1.33, 7.103], [3.912, 1.209, 0.376], [7.942, 5.213, 8.34]], "N": [[0.781, 8.739, 4.698], [1.661, 4.038, 9.879], [3.321, 6.023, 8.439], [10.645, 7.384, 2.342], [5.546, 6.474, 10.301], [5.321, 9.613, 1.821], [7.983, 1.122, 9.396], [5.069, 9.466, 5.498], [9.4, 3.913, 9.845], [8.595, 5.288, 1.573], [10.342, 7.78, 7.083], [3.111, 1.825, 9.476], [8.209, 6.922, 8.984], [5.014, 7.478, 7.449], [9.375, 2.534, 1.801], [9.134, 9.929, 2.524], [3.109, 3.438, 4.219], [2.545, 8.566, 6.769], [8.956, 7.635, 4.338], [7.047, 5.834, 4.313], [0.604, 5.177, 7.97], [2.949, 3.544, 7.251]], "O": [[1.097, 2.207, 5.668], [0.082, 6.114, 0.019], [5.322, 2.195, 7.686], [6.316, 9.877, 7.878], [7.702, 7.752, 1.439], [1.047, 9.922, 2.23], [8.291, 1.31, 3.928], [1.011, 2.136, 3.105], [8.777, 9.576, 8.166], [1.001, 1.464, 0.365], [7.893, 3.532, 7.874], [8.704, 5.757, 6.567], [7.457, 7.913, 6.507], [3.391, 8.938, 3.156], [7.137, 3.172, 0.409], [0.446, 1.956, 8.551], [8.731, 10.008, 5.431], [3.042, 10.182, 0.577], [0.522, 10.346, 6.911], [3.672, 2.196, 1.797], [0.377, 6.029, 4.896], [7.441, 0.725, 1.399], [2.624, 0.449, 4.545], [3.063, 5.929, 5.82], [7.151, 3.147, 5.507], [3.784, 4.865, 1.544], [0.415, 4.646, 2.258], [10.605, 9.33, 0.177], [9.757, 3.531, 4.357], [3.468, 7.517, 0.967], [6.114, 5.09, 8.103], [5.507, 1.081, 10.424], [9.224, 1.669, 6.8], [5.572, 6.555, 2.304], [7.18, 9.274, 10.292], [6.969, 9.214, 3.581], [3.04, 0.853, 7.1], [5.084, 4.298, 5.824], [5.564, 3.622, 3.037]], "Si": [[8.627, 3.768, 0.771], [2.23, 4.7, 8.359], [10.237, 5.893, 1.557], [3.383, 7.076, 7.017], [8.506, 9.268, 4.057], [5.922, 8.729, 6.767], [10.632, 7.358, 4.087], [3.763, 2.144, 7.958], [6.962, 1.612, 0.03], [8.704, 1.074, 2.42], [2.022, 2.093, 4.37], [7.975, 6.671, 5.345], [8.84, 7.916, 7.806], [7.439, 10.231, 9.004], [4.565, 6.265, 1.098], [3.461, 4.311, 5.722], [1.544, 2.365, 9.816], [3.843, 9.002, 1.5], [10.476, 3.276, 2.937], [0.896, 8.76, 6.408], [4.023, 3.57, 2.578], [10.369, 8.977, 1.743], [0.157, 4.87, 9.621], [5.038, 6.231, 8.693]]}}, "run_times": ["melt and quench on the learned potential PET-MAD-S 1.6 (with VASP's single points, to correct its pressure), 6 runs (101 atoms): 3,281 to 7,999 s each on 4 vCPUs (AMD EPYC, Intel Xeon).", "r²SCAN+rVV10 relaxation in VASP, 6 runs (101 atoms): 188 to 410 s each on 16 vCPUs (AMD EPYC, Intel Xeon).", "r²SCAN response to a field in VASP, 4 runs (101 atoms): 552 to 1,775 s each on 16 vCPUs (AMD EPYC, Intel Xeon).", "r²SCAN+rVV10 force constants in VASP, 4 runs (101 atoms): 332 to 687 s each on 16 vCPUs (AMD EPYC, Intel Xeon).", "r²SCAN+rVV10 elastic constants in VASP, 6 runs (101 atoms): 553 to 1,101 s each on 16 vCPUs (AMD EPYC, Intel Xeon).", "HSE06 levels in VASP, 4 runs (101 atoms): 80 to 164 s each on 16 vCPUs (AMD EPYC, Intel Xeon).", "r²SCAN optical spectrum in VASP, 4 runs (101 atoms): 350 to 753 s each on 16 vCPUs (AMD EPYC, Intel Xeon).", "r²SCAN response to a field in VASP (again, by damped steps, as the Born charges had missed their sum rule) (101 atoms): 913 s on 16 vCPUs (Intel Xeon)."]}